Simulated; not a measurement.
{"series": "recombinative desorption, as the site's atoms change (reaction: CH₃* + H* → CH₄(g); crystal: Si; face: (001)-2×1; cover of the other sites: none; site: the two atoms of one dimer)", "what_changes": "the site's atoms", "about": "These values are gathered from the members' own records, and the series may have further members that aren't given here. A pair of members is compared in the methods that have both. The methods disagree on it if two put it in opposite orders, each by more than any stated margin, and it's otherwise too close to tell if one is within that margin. Signs are counted likewise. A percentage is null where the mean size is within the margin. Agreement between methods doesn't show that they're right.", "quantities": [{"quantity": "the barrier from the lowest earlier minimum on the surface to the saddle, in eV", "methods_and_checks": ["Plane-wave PAW DFT on slabs in the DFT code, with no zero-point terms. A learned potential proposed the structures, r²SCAN+rVV10 converged them, and any other method is a single point on those. This sort of step missed our check against measurements. Against 6 measured barriers to the desorption of H₂ from Si, Ge and diamond, and of HCl and HBr from Ge, with zero-point terms added and the lowest of our mechanisms for each, r²SCAN+rVV10 was off by 0.33 eV on average (15% of their mean size), and too high in 4. On the same structures the error was 0.34 eV (15%) in HSE06-D3(BJ), 0.43 eV (19%) in rev-vdW-DF2, 0.49 eV (21%) in RPBE. Of 8 differences over 0.3 eV between those cases, r²SCAN+rVV10 had the right sign in 8, and was off by 0.63 eV (39%) on average. Most of the references rest on desorption peaks with an assumed prefactor, and are uncertain by about 15%. The largest misses, on diamond, are each for one mechanism. RPBE has no dispersion term, so can put a state that dispersion binds, as it does a large adsorbed molecule, far too high. The methods' agreement is therefore also counted without it."], "members": [{"member": "at the two atoms of one dimer (Ge–CH₃ and Ge–H)", "note": "Its own record lists a doubt.", "r²SCAN+rVV10": 2.23, "HSE06-D3(BJ)": 2.26, "rev-vdW-DF2": 2.01, "RPBE": 2.03}, {"member": "at the two atoms of one dimer (Si–CH₃ and Ge–H)", "note": "Its own record lists a doubt.", "r²SCAN+rVV10": 2.33, "HSE06-D3(BJ)": 2.34, "rev-vdW-DF2": 2.12, "RPBE": 2.14}, {"member": "at the two atoms of one dimer (Si–CH₃ and Si–H)", "note": "No path was found."}], "agreement": {"margin": 0.03, "all methods but RPBE": {"on_each_member's_sign": {"agree": 2, "disagree": 0}, "on_each_pair's_order": {"agree": 1, "disagree": 0}}, "all methods": {"on_each_member's_sign": {"agree": 2, "disagree": 0}, "on_each_pair's_order": {"agree": 1, "disagree": 0}}, "HSE06-D3(BJ) against r²SCAN+rVV10": {"on_each_member's_sign": {"agree": 2, "disagree": 0}, "on_each_pair's_order": {"agree": 1, "disagree": 0}, "mean_difference": 0.02, "mean_absolute_difference_as_percent_of_the_mean_size": 0.9, "mean_absolute_difference_in_changes_between_members_as_percent_of_their_mean_size": 20.0}, "rev-vdW-DF2 against r²SCAN+rVV10": {"on_each_member's_sign": {"agree": 2, "disagree": 0}, "on_each_pair's_order": {"agree": 1, "disagree": 0}, "mean_difference": -0.215, "mean_absolute_difference_as_percent_of_the_mean_size": 9.4, "mean_absolute_difference_in_changes_between_members_as_percent_of_their_mean_size": 10.0}, "RPBE against r²SCAN+rVV10": {"on_each_member's_sign": {"agree": 2, "disagree": 0}, "on_each_pair's_order": {"agree": 1, "disagree": 0}, "mean_difference": -0.195, "mean_absolute_difference_as_percent_of_the_mean_size": 8.6, "mean_absolute_difference_in_changes_between_members_as_percent_of_their_mean_size": 10.0}}}, {"quantity": "the largest rise on the whole way from the reactants to the products, any desorption included, in eV", "methods_and_checks": ["Plane-wave PAW DFT on slabs in the DFT code, with no zero-point terms. A learned potential proposed the structures, r²SCAN+rVV10 converged them, and any other method is a single point on those. This sort of step missed our check against measurements. Against 6 measured barriers to the desorption of H₂ from Si, Ge and diamond, and of HCl and HBr from Ge, with zero-point terms added and the lowest of our mechanisms for each, r²SCAN+rVV10 was off by 0.33 eV on average (15% of their mean size), and too high in 4. On the same structures the error was 0.34 eV (15%) in HSE06-D3(BJ), 0.43 eV (19%) in rev-vdW-DF2, 0.49 eV (21%) in RPBE. Of 8 differences over 0.3 eV between those cases, r²SCAN+rVV10 had the right sign in 8, and was off by 0.63 eV (39%) on average. Most of the references rest on desorption peaks with an assumed prefactor, and are uncertain by about 15%. The largest misses, on diamond, are each for one mechanism. RPBE has no dispersion term, so can put a state that dispersion binds, as it does a large adsorbed molecule, far too high. The methods' agreement is therefore also counted without it."], "members": [{"member": "at the two atoms of one dimer (Ge–CH₃ and Ge–H)", "note": "Its own record lists a doubt.", "r²SCAN+rVV10": 2.23, "HSE06-D3(BJ)": 2.26, "rev-vdW-DF2": 2.01, "RPBE": 2.03}, {"member": "at the two atoms of one dimer (Si–CH₃ and Ge–H)", "note": "Its own record lists a doubt.", "r²SCAN+rVV10": 2.33, "HSE06-D3(BJ)": 2.34, "rev-vdW-DF2": 2.12, "RPBE": 2.14}, {"member": "at the two atoms of one dimer (Si–CH₃ and Si–H)", "note": "No path was found."}], "agreement": {"margin": 0.03, "all methods but RPBE": {"on_each_member's_sign": {"agree": 2, "disagree": 0}, "on_each_pair's_order": {"agree": 1, "disagree": 0}}, "all methods": {"on_each_member's_sign": {"agree": 2, "disagree": 0}, "on_each_pair's_order": {"agree": 1, "disagree": 0}}, "HSE06-D3(BJ) against r²SCAN+rVV10": {"on_each_member's_sign": {"agree": 2, "disagree": 0}, "on_each_pair's_order": {"agree": 1, "disagree": 0}, "mean_difference": 0.02, "mean_absolute_difference_as_percent_of_the_mean_size": 0.9, "mean_absolute_difference_in_changes_between_members_as_percent_of_their_mean_size": 20.0}, "rev-vdW-DF2 against r²SCAN+rVV10": {"on_each_member's_sign": {"agree": 2, "disagree": 0}, "on_each_pair's_order": {"agree": 1, "disagree": 0}, "mean_difference": -0.215, "mean_absolute_difference_as_percent_of_the_mean_size": 9.4, "mean_absolute_difference_in_changes_between_members_as_percent_of_their_mean_size": 10.0}, "RPBE against r²SCAN+rVV10": {"on_each_member's_sign": {"agree": 2, "disagree": 0}, "on_each_pair's_order": {"agree": 1, "disagree": 0}, "mean_difference": -0.195, "mean_absolute_difference_as_percent_of_the_mean_size": 8.6, "mean_absolute_difference_in_changes_between_members_as_percent_of_their_mean_size": 10.0}}}, {"quantity": "the reaction energy, in eV", "methods_and_checks": ["Plane-wave PAW DFT on slabs in the DFT code, with no zero-point terms. A learned potential proposed the structures, r²SCAN+rVV10 converged them, and any other method is a single point on those. This sort of step missed our check against measurements. Against 6 measured barriers to the desorption of H₂ from Si, Ge and diamond, and of HCl and HBr from Ge, with zero-point terms added and the lowest of our mechanisms for each, r²SCAN+rVV10 was off by 0.33 eV on average (15% of their mean size), and too high in 4. On the same structures the error was 0.34 eV (15%) in HSE06-D3(BJ), 0.43 eV (19%) in rev-vdW-DF2, 0.49 eV (21%) in RPBE. Of 8 differences over 0.3 eV between those cases, r²SCAN+rVV10 had the right sign in 8, and was off by 0.63 eV (39%) on average. Most of the references rest on desorption peaks with an assumed prefactor, and are uncertain by about 15%. The largest misses, on diamond, are each for one mechanism. RPBE has no dispersion term, so can put a state that dispersion binds, as it does a large adsorbed molecule, far too high. The methods' agreement is therefore also counted without it."], "members": [{"member": "at the two atoms of one dimer (Ge–CH₃ and Ge–H)", "note": "Its own record lists a doubt.", "r²SCAN+rVV10": 0.99, "HSE06-D3(BJ)": 0.98, "rev-vdW-DF2": 0.67, "RPBE": 0.31}, {"member": "at the two atoms of one dimer (Si–CH₃ and Ge–H)", "note": "Its own record lists a doubt.", "r²SCAN+rVV10": 1.46, "HSE06-D3(BJ)": 1.43, "rev-vdW-DF2": 1.16, "RPBE": 0.79}, {"member": "at the two atoms of one dimer (Si–CH₃ and Si–H)", "r²SCAN+rVV10": 1.89, "HSE06-D3(BJ)": 1.84, "rev-vdW-DF2": 1.65, "RPBE": 1.29}], "agreement": {"margin": 0.03, "all methods but RPBE": {"on_each_member's_sign": {"agree": 3, "disagree": 0}, "on_each_pair's_order": {"agree": 3, "disagree": 0}}, "all methods": {"on_each_member's_sign": {"agree": 3, "disagree": 0}, "on_each_pair's_order": {"agree": 3, "disagree": 0}}, "HSE06-D3(BJ) against r²SCAN+rVV10": {"on_each_member's_sign": {"agree": 3, "disagree": 0}, "on_each_pair's_order": {"agree": 3, "disagree": 0}, "mean_difference": -0.03, "mean_absolute_difference_as_percent_of_the_mean_size": 2.1, "mean_absolute_difference_in_changes_between_members_as_percent_of_their_mean_size": 4.4}, "rev-vdW-DF2 against r²SCAN+rVV10": {"on_each_member's_sign": {"agree": 3, "disagree": 0}, "on_each_pair's_order": {"agree": 3, "disagree": 0}, "mean_difference": -0.287, "mean_absolute_difference_as_percent_of_the_mean_size": 19.8, "mean_absolute_difference_in_changes_between_members_as_percent_of_their_mean_size": 8.9}, "RPBE against r²SCAN+rVV10": {"on_each_member's_sign": {"agree": 3, "disagree": 0}, "on_each_pair's_order": {"agree": 3, "disagree": 0}, "mean_difference": -0.65, "mean_absolute_difference_as_percent_of_the_mean_size": 44.9, "mean_absolute_difference_in_changes_between_members_as_percent_of_their_mean_size": 8.9}}}]}